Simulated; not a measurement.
{"formula": "SrSe", "space_group": "Fm-3m", "property": "an insulator's quasiparticle gap, as photoemission measures it", "method": {"name": "G₀W₀, starting from the crystal as relaxed in r²SCAN+rVV10", "program": "dft", "settings": {"start": "PBE"}, "as_run": ["G₀W₀ from PBE, by the DFT code, on the structure that r²SCAN+rVV10 relaxed in the DFT code, with the screening's full dependence on frequency and without spin–orbit coupling or phonons."], "by_quantity": ["band gap, least direct gap: G₀W₀ from PBE"], "in_general": "One step of many-body perturbation theory corrects a starting functional's band edges for screened exchange and correlation. Excitons, phonons and spin–orbit coupling, which usually lower absorption edges, are left out. Started from r²SCAN it averaged 0.1 eV above 24 simple solids' measured gaps, and started from HSE06 0.3, scattering by 0.2. From r²SCAN, shallow filled d levels left gaps too narrow, by 1.4 eV in CuCl and 0.5 in ZnO, probably partly because our basis is incomplete. The DFT code calculates the quasiparticle levels. Our own scripts extrapolate them in plane waves and k-points, interpolate the corrections onto the crystal's denser bands, and for heavy atoms may estimate spin–orbit coupling from its effect in r²SCAN.", "caveats": ["One step of GW depends on its start. From PBE it usually leaves gaps too narrow, most with shallow filled d levels, or where it more than doubles PBE's gap."]}, "notes": ["G₀W₀ from PBE, by the DFT code, on the structure that r²SCAN+rVV10 relaxed in the DFT code, with the screening's full dependence on frequency and without spin–orbit coupling or phonons."], "values": {"band_gap_by_G₀W₀_from_PBE_in_eV": 3.8, "least_direct_gap_by_G₀W₀_from_PBE_in_eV": 4.42, "excess_of_the_least_direct_gap_over_the_band_gap_by_G₀W₀_from_PBE_in_eV": 0.62}, "structure": {"cell": {"a": 6.242}, "sites": [["Sr", "4a", 0, 0, 0], ["Se", "4b", 0.5, 0.5, 0.5]], "relaxed_in": "r²SCAN+rVV10", "starting_structure": "a measured one from the Crystallography Open Database"}, "notes_on_the_results": {"notes": ["Band gap by G₀W₀: 3.80 eV, indirect, from Γ to X. The least direct gap is 4.42 eV, at X.", "In PBE, G₀W₀'s two edge states lie 2.20 eV apart. With bare exact exchange in place of PBE's exchange and correlation they would lie 8.8 eV apart, so screening takes back 5.0 eV. The quasiparticles' weights Z are 0.77 at the top and 0.81 at the bottom.", "Convergence: 128 k-points, with the screening and the empty bands cut off at 100 eV, give an unconverged 3.46 eV. Extrapolating the mesh, from 64 and 128 points, changes that by +0.04 eV. Extrapolating the basis, by runs with harder PAW files and cutoffs of up to 600 eV on a coarser mesh, changes it by +0.30 eV. The numerical error is about ±0.06 eV, mostly from the basis.", "Spin–orbit coupling narrows r²SCAN's gap by 0.13 eV."], "on_the_method": {"caveats": ["The numerical error is about ±0.06 eV, mostly from the basis."], "uncertainty_of_the_calculation": {"band gap": "0.06 eV"}}}, "run_times": {"this_calculation": ["G₀W₀@PBE quasiparticle energies with their ground state, 6 runs (2 atoms): from 1 s (2×2×2 k-mesh, 151 bands, 100 eV screening cutoff) to 3.3 min (2×2×2 k-mesh, 2,043 bands, 600 eV screening cutoff) on 4 vCPUs (AMD EPYC), summing to 4.9 min.", "r²SCAN single point, 2 runs (2 atoms): 2 s (5×5×5 k-mesh) and 2 s (9×9×9 k-mesh) on 4 vCPUs (Intel Xeon).", "r²SCAN single point with band energies, 2 runs (2 atoms, 5×5×5 k-mesh): 1 s (bands at 46 k-points) and 1 s (bands at 6 k-points) on 4 vCPUs.", "r²SCAN+SOC single point with band energies (2 atoms, 5×5×5 k-mesh, with a search for the band edges over many further k-points): 5 s on 4 vCPUs (AMD EPYC).", "Together these used 20 vCPU-minutes."]}}